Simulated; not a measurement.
{"formula": "Ti2TaRu5B2", "space_group": "P4/mbm", "property": "relaxed structure and formation energy", "method": {"name": "r²SCAN", "program": "dft", "known_error": "On alloys and other crystals with few anions or none in our tests, it missed measured formation enthalpies by 0.05 eV per atom and volumes by 1.5% on average. Its competing phases and elements may have used any of our builds. Put on one zero, their energies agreed within 0.13 meV per atom in nine of ten, but about one magnetic run in fifty ended in another state."}, "notes": ["A learned potential took the relaxation's first steps, and DFT finished it. No distortion of lower symmetry was looked for, except any that an order of spins or orbitals brings, so the crystal may be unstable against one.", "The values with spin–orbit coupling rest on a further run, with no atom moved. All the others leave it out.", "The hull is built from a list of measured and predicted phases of these elements, in the same method. Most of those were relaxed by a learned potential and then loosely by DFT, which in a few left the potential's cell as it was.", "In our tests the cohesive energies of 22 transition metals missed by 0.4 eV per atom on average, and a compound carries its elements' errors in proportion.", "The states at the Fermi level are averaged over about 0.1 eV.", "A label such as Ru1 counts that element's sites, in the structure's order.", "Our list of phases has no other structure of this formula, so none was compared."], "values": {"formation_energy_eV_per_atom": -0.636, "energy_above_hull_meV_per_atom": 40, "cohesive_energy_eV_per_atom": 6.75, "band_gap_eV": 0.0, "states_at_fermi_level_per_eV_per_atom": 0.38, "unenhanced_sommerfeld_coefficient_mJ_per_K2_per_mol_of_atoms": 0.89, "density_g_per_cm3": 10.26, "volume_Å3_per_atom": 13.01, "magnetic_order": "none", "formation_energy_with_spin_orbit_eV_per_atom": -0.637, "band_gap_with_spin_orbit_eV": 0.0, "states_at_fermi_level_with_spin_orbit_per_eV_per_atom": 0.37, "dimensions_of_bonding": 3, "is_polar": false, "nearest_neighbours_Å": {"Ru–B": 2.18, "Ta–Ru": 2.61, "Ti–B": 2.66}, "neighbours": {"Ti": "3 B (1 at 2.66 and 2 at 2.80 Å), 10 Ru (2 at 2.75, 4 at 2.81 and 4 at 2.93 Å), 2 Ti at 3.02 Å and 2 Ta at 3.42 Å", "Ta": "8 Ru at 2.61 Å, 2 Ta at 3.02 Å and 4 Ti at 3.42 Å", "Ru1": "4 B at 2.20 Å, 6 Ru (4 at 2.71 and 2 at 3.02 Å) and 4 Ti at 2.75 Å", "Ru2": "2 B at 2.18 Å (88° apart), 2 Ta at 2.61 Å, 6 Ru at 2.71 to 3.02 Å and 4 Ti (2 at 2.81 and 2 at 2.93 Å)", "B": "6 Ru (4 at 2.18 and 2 at 2.20 Å) and 3 Ti (1 at 2.66 and 2 at 2.80 Å)"}, "lowest_mixture_of_other_formulas": [{"formula": "TiTa2Ru5B2", "space_group": "P4/mbm", "share_of_atoms": 0.5, "formation_energy_eV_per_atom": -0.66, "structure_is_from": "Alexandria"}, {"formula": "Ti11Ru18B8", "space_group": "P4/mbm", "share_of_atoms": 0.463, "formation_energy_eV_per_atom": -0.702, "structure_is_by_analogy": true}, {"formula": "TiRu", "space_group": "Pm-3m", "share_of_atoms": 0.025, "formation_energy_eV_per_atom": -0.839, "structure_is_from": "the Materials Project"}, {"formula": "Ru", "share_of_atoms": 0.013}], "energy_above_that_mixture_meV_per_atom": 40}, "structure": {"cell": {"a": 9.277, "c": 3.023}, "sites": [["Ti", "4g", 0.1755, 0.6755, 0], ["Ta", "2a", 0, 0, 0], ["Ru", "2c", 0, 0.5, 0.5], ["Ru", "8j", 0.0731, 0.217, 0.5], ["B", "4g", 0.3786, 0.8786, 0]], "relaxed_in": "r²SCAN", "before_relaxation": {"source": "a calculated one from the Alexandria database", "space_group": "P4/mbm", "cell": {"a": 9.352, "c": 3.037}, "sites": [["Ti", "4g", 0.1754, 0.6754, 0], ["Ta", "2a", 0, 0, 0], ["Ru", "2c", 0, 0.5, 0.5], ["Ru", "8j", 0.0731, 0.2172, 0.5], ["B", "4g", 0.3786, 0.8786, 0]]}}, "notes_on_the_results": {"notes": ["The formation energy is relative to ω-Ti (lower in r²SCAN than its usual form), bcc Ta, hcp Ru and α-rhombohedral B.", "No lower state came from starting with parallel or opposed spins."]}, "run_times": {"relaxation_and_ground_state": ["The learned potential PET-MAD, first guess at the structure, which DFT may not use (20 atoms): 11 s on 4 vCPUs (AMD EPYC).", "r²SCAN single point, 6 runs (20 atoms): from 8 s (126 k-points, light settings) to 19 s (126 k-points, spin-polarised, light settings) on 4 vCPUs (AMD EPYC), summing to 78 s.", "r²SCAN single point, 6 runs: from 7 s (20 atoms, 352 k-points) to 22 s (40 atoms, 72 k-points, spin-polarised, light settings) on 16 vCPUs (AMD EPYC), summing to 72 s.", "r²SCAN relaxation (20 atoms, 144 k-points, 5 steps): 8 s on 16 vCPUs (AMD EPYC).", "r²SCAN single point with band energies (20 atoms, 162 k-points, bands at 114 k-points): 9 s on 16 vCPUs (AMD EPYC).", "r²SCAN single point with density of states (20 atoms, 108 k-points, 864-point k-mesh for the density of states): 8 s on 16 vCPUs (AMD EPYC).", "r²SCAN+SOC single point with density of states (20 atoms, 108 k-points, 864-point k-mesh for the density of states): 32 s on 16 vCPUs (AMD EPYC).", "Together these used 40 vCPU-minutes."]}}